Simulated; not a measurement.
{"formula": "SrCuAuSn2", "space_group": "I-4m2", "property": "Mössbauer parameters", "of": {"nucleus": "119Sn"}, "method": {"name": "r²SCAN", "program": "dft", "known_error": "In our tests its isomer shifts missed 27 measured ones by 0.12 mm/s on average, and its splittings were typically a quarter off, and too large for tin(II)."}, "notes": ["The parameters are for atoms at rest. Velocities are for the γ ray of 23.87 keV. The splitting has the sign of eQVzz, for the excited level's tabulated quadrupole moment Q of −132 mb (Stone, IAEA, INDC(NDS)-0833, 2021).", "The isomer shift is against CaSnO₃ or SnO₂, from the density at the nucleus by a straight line that is fitted to the measured shifts of 27 sites. How well it ranks similar crystals hasn't been tested.", "Spin–orbit coupling is left out, which can move the gradients at and beside Au and Sn. In our tests it moved some heavy elements' by next to nothing, and Bi's in Bi₂Se₃ by over half.", "The remaining notes are on the crystal's structure and ground state.", "r²SCAN puts grey tin, the reference for Sn, about 0.1 eV per atom too far below white tin, the metal (against the real difference in Mehl et al., arXiv:2010.07168). So a metal's formation energy can be about 0.1 eV too high for each Sn atom, as our fit to measured intermetallics also finds, with a wide scatter. That changes its energy above the hull only where elemental Sn is a competing phase."], "values": {"sites": {"Sn": {"isomer_shift_mm_per_s": 1.88, "quadrupole_splitting_mm_per_s": -0.74, "Vzz_1e21_V_per_m2": 8.64, "asymmetry": 0.42, "Vzz_axis": "along c (towards a neighbouring Sn)"}}}, "structure": {"cell": {"a": 4.645, "c": 11.175}, "sites": [["Sr", "2a", 0, 0, 0], ["Cu", "2c", 0, 0.5, 0.25], ["Au", "2d", 0, 0.5, 0.75], ["Sn", "4e", 0, 0, 0.3716]], "relaxed_in": "r²SCAN", "starting_structure": "a calculated one from the Alexandria database"}, "ground_state": {"method": "r²SCAN", "program": "dft", "energy_above_hull_meV_per_atom": 57, "magnetic_order": "none"}, "notes_on_the_results": {"notes": ["By Löwdin's projections, Sn's valence shell holds 1.44 s and 3.08 p electrons, of which the p orbital along the axis of Vzz holds 0.90 electrons, and the two across it 1.09 each on average. These counts move charge from anions to cations, so they compare only between sites with like neighbours, and to about 0.03 electron. In our tests an imbalance of under 0.2 electron followed the gradient poorly. In a few test crystals an s electron was worth about +3.6 mm/s of shift, and a p electron −0.4."]}, "run_times": {"this_property": ["r²SCAN single point with electric field gradients (5 atoms, 3,888 k-points): 16 s on 16 vCPUs (AMD EPYC).", "r²SCAN single point with electric field gradients (5 atoms, 1,600 k-points): 37 s on 4 vCPUs (AMD EPYC).", "r²SCAN single point (5 atoms, 864 k-points): 28 s on 4 vCPUs (AMD EPYC).", "Together these used 8.6 vCPU-minutes."]}}